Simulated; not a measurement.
{"property": "capture of carriers at a defect's level", "host": "monoclinic HfO₂", "formula": "HfO2", "space_group": "P2_1/c", "defect": "Pd on a site of Hf", "symbol": "Pd_Hf", "level": "(-2/-3)", "series": ["Capture at the levels of Pd_Hf in monoclinic HfO₂", "Capture at the (-2/-3) level of Pd_Hf in monoclinic HfO₂, alone and with a neighbouring defect", "Capture at the (-2/-3) level of defects on a site of Hf in monoclinic HfO₂", "Capture at the (-2/-3) level of Pd on a cation's site, in several hosts"], "method": "Every value is calculated by DFT, and not measured, in our plane-wave PAW DFT code. Each is under its method's name: the screened hybrid HSE06; DD-r²SCAN, which is r²SCAN with a share of 1/ε∞ = 0.22 of unscreened exact exchange; the middle-range hybrid HISS; or plain r²SCAN, whose gap is too narrow. The cell has 144 sites, on r²SCAN's lattice, with one mean-value k-point and smooth cutoffs centred on 510 eV (HSE06 and HISS) and 540 eV (DD-r²SCAN and r²SCAN). Each charge's start came from a search of many sites, shapes and spins in r²SCAN and HSE06. HSE06 relaxed those starts. To find two states that a downhill path joins, one charge's structure is then given the other charge and relaxed. Each method relaxed both states at those spins, and followed each along the line through the minima, with closed shells kept unpolarised. Lower electronic states were searched for at both minima's structures, and not at the other points. The points take a looser SCF tolerance than the default, which moved a test's energy by under 0.2 meV. Where the carrier leaves its orbital on the defect, the difference of the two curves is extended as a straight line. Levels have Kumagai and Oba's correction (Phys. Rev. B 89, 195205), and count from that method's own band edges. The ions beyond the cell are added, as a second vibration that a point charge displaces, to the relaxation energies, Huang–Rhys factors, light, barriers and cross-sections. Cross-sections follow Alkauskas, Yan and Van de Walle (Phys. Rev. B 90, 075202), on each method's anharmonic curves. All take HSE06's electron–phonon coupling with the bands within 26 meV of the edge, uncorrected for the cell's charge, and a point charge's Sommerfeld factor at HSE06's harmonic mean mass. That analysis is by our own code. There is no spin–orbit coupling, dispersion term, vibrational entropy or narrowing of the gap by vibrations.", "lab_check": {"result": "This kind missed most of the marks that were set before it was compared with measurements. Only its levels passed. The figures are HSE06's, mostly for Si, Ge and GaN, and no gate oxide or silicon nitride was checked.", "levels": "Passed in HSE06 and DD-r²SCAN, and missed in the other two. 55 of 57 were found, and missed by 0.13 eV on average (10% of the gap), and by up to 0.67. DD-r²SCAN's missed by 0.13, HISS's by 0.18 and r²SCAN's by 0.28. Differences within a host missed by 0.14 eV, which is 90% of their mean size, though those over 0.2 eV had the right sign in 93% of pairs. The only three in oxides (Ga₂O₃ and ZnO) were all about 0.4 eV too shallow (34 to 71% of their depth). HSE06's gaps of GaN and AlN are 8% too narrow, and the other hybrids' 5 to 16% too wide. Oxides' gaps may be further off.", "relaxation_energies": "Missed. 20 were too large by 0.17 eV on average (53% of the measured mean), as an offset and not a factor, and the other hybrids' were larger still. In GaN about 0.07 eV of that comes from how the measured ones are defined. Changes within a host were good to 28%, and those over 0.1 eV had the right sign in 96% of pairs. Ten phonon energies were 37% too low, largely as they leave out the ions beyond the cell.", "light": "Missed. All 16 energies were too low, by 0.45 eV on average (17%; DD-r²SCAN's missed by 12% and HISS's by 11%) and by up to 1.3 in ZnO, though changes over 0.2 eV within a host all had the right sign. Ten widths in GaN were within 11% on average, but their order was unreliable.", "cross_sections": "Missed badly. 30 of 44 got a value. The 16 that release under three times their relaxation energy were off by a median factor of 10, and by up to 10⁵. The other 14 were off by a median factor of about 6,000, and by up to 10¹⁰ or more, nearly all too low, as were all 7 at attractive centres.", "barriers": "Missed. The cross-sections' own had a value for only 11, which missed by 0.02 eV on average, or as much as their size. Of the 16 classical barriers on the curves, 8 were under 0.1 eV, and the rest were 0.12 to 2.3 eV. So a high barrier or a small cross-section here doesn't show that the real capture is slow."}, "known_error": "A random sample, of 69 levels of 25 defects, was repeated in HSE06 in a cell about twice as large, at one k-point. In gaps over 2 eV the levels moved by 0.3% of the gap on average, the relaxation energies by 1.5% of their mean and the barriers by 5% of theirs. In narrower gaps those were 1.3%, 7% and 27%, the last mostly in a few cases. Cross-sections typically moved under twofold, but at worst by over 10⁵ (in Ge). By the later, fuller set of those repeats, about one in nine distances between the minima, and one in seven Huang–Rhys factors, moved by 10% or more. Searching 26 crossings in all coordinates changed their barriers by about 20% of their mean, and lowered 5 by over 0.1 eV. In a small cell, VASP's HSE06 repeated 172 sums of the two relaxation energies to 0.3% of their mean in the wider gaps, and to 0.5% in the narrower. In one more it ended in another electronic state, and was 55% higher. A barrier that rests on an extended curve is rough. Searching 47 defects again, with three times the random moves, found a state that was over 0.1 eV lower at 5 of their 154 stable charges (3%), all in oxides.", "definitions": "Q is the mass-weighted distance along the straight line from the higher charge's minimum (x = 0) to the lower's (x = 1). A charge's relaxation energy is its energy at the other's structure above its own minimum. Its phonon energy is from the cell's curvature along Q about that minimum, and its Huang–Rhys factor counts the phonons in its relaxation. A barrier on the curves is the least classical energy at which the two states meet, with the carrier at its band's edge. Tunnelling or a crossing off the line can make a real activation energy far lower, and a repulsive centre's field adds to it. Marcus's is (released − λ)²/4λ, for the mean relaxation energy λ, where the two are within twofold. A capture is inverted if it releases more than the final charge's relaxation energy. Light's energies are vertical ones, between the level and that band's edge. They're given where they lie in the gap and both charges keep the carrier on the defect, and don't show that it glows. A width is at half height, for a Gaussian. It takes one vibration along the line for all those in the cell, and so is narrower than they would give wherever soft and stiff ones both take part. A cross-section is for direct capture by many phonons alone, into one final structure, and is the coefficient over √(3kT/m), with the density-of-states mass. It leaves out capture through excited or hydrogen-like states, other vibrations, Auger capture and light, so a real one can be far larger. The carrier is taken to be in its band, though many oxides trap holes by themselves. A host's atom between the sites, with an empty site beside it, has sometimes just swung aside by about 1 Å, with its bonds whole. A small v is a vacancy.", "notes_with_values_in_HSE06_unless_they_name_another_method": ["In this host HSE06 traps a hole with no defect, about 0.11 eV from its band's edge. So a defect binds one only by as much as its level is deeper than that."], "band_gap_eV": {"HSE06": 5.72, "DD-r²SCAN": 6.58, "HISS": 6.58, "r²SCAN": 4.59}, "level_above_valence_band_eV": {"HSE06": 4.41, "DD-r²SCAN": 4.73, "HISS": 4.98, "r²SCAN": 3.65}, "distance_between_the_minima_u½Å": {"HSE06": 2.13, "DD-r²SCAN": 2.25, "HISS": 2.39, "r²SCAN": 1.97}, "longest_move_of_an_atom_Å": {"HSE06": 0.2, "DD-r²SCAN": 0.2, "HISS": 0.2, "r²SCAN": 0.19}, "part_of_each_relaxation_energy_from_ions_beyond_the_cell_eV": 0.28, "states": [{"charge": -2, "net_spin_μB": 0, "structure_in_HSE06": "One Pd lies 0.79 Å from a 7-fold site of Hf, with 4 O at 1.96 to 2.04 Å.", "relaxation_energy_eV": {"HSE06": 1.34, "DD-r²SCAN": 1.39, "HISS": 1.49, "r²SCAN": 1.17}, "phonon_energy_meV": {"HSE06": 47, "DD-r²SCAN": 46, "HISS": 46, "r²SCAN": 47}, "Huang_Rhys_factor": {"HSE06": 26.0, "DD-r²SCAN": 27.0, "HISS": 30.0, "r²SCAN": 22.0}}, {"charge": -3, "net_spin_μB": 1, "structure_in_HSE06": "One Pd lies 0.72 Å from a 7-fold site of Hf, with 4 O at 2.08 to 2.26 Å.", "relaxation_energy_eV": {"HSE06": 1.31, "DD-r²SCAN": 1.37, "HISS": 1.47, "r²SCAN": 1.12}, "phonon_energy_meV": {"HSE06": 42, "DD-r²SCAN": 41, "HISS": 40, "r²SCAN": 42}, "Huang_Rhys_factor": {"HSE06": 28.0, "DD-r²SCAN": 30.0, "HISS": 33.0, "r²SCAN": 23.0}}], "electron_capture": {"reaction": "Pd_Hf(-2) + e⁻ → Pd_Hf(-3)", "centre": "repulsive", "energy_released_eV": {"HSE06": 1.31, "DD-r²SCAN": 1.85, "HISS": 1.59, "r²SCAN": 0.93}, "barrier_on_the_curves_eV": {"HSE06": 0.0, "DD-r²SCAN": 0.05, "HISS": 0.0, "r²SCAN": 0.01}, "Marcus's_barrier_eV": {"HSE06": 0.0, "DD-r²SCAN": 0.04, "HISS": 0.0, "r²SCAN": 0.01}, "emitted_light_eV": {"DD-r²SCAN": 0.48, "HISS": 0.12}, "absorbed_light_that_frees_the_carrier_eV": {"HSE06": 2.65, "DD-r²SCAN": 3.24, "HISS": 3.09, "r²SCAN": 2.1}, "doubts_on_the_cross_section": "The coupling along the line is very weak, as it is where symmetry forbids it, so other vibrations, or a band just past the edge, may carry the capture.", "direct_multiphonon_cross_section_at_300_K_cm²": {"HSE06": 1.1e-21, "DD-r²SCAN": 4.4e-22, "HISS": 1.3e-21, "r²SCAN": 7.6e-22}, "its_range_among_the_hybrids_in_decades": 0.5, "in_HSE06": {"coupling_eV_per_u½Å": 0.0008, "coupling_taken_at": "Pd_Hf(-3)", "Sommerfeld_factor_at_300_K": 0.00016, "coefficient_at_300_K_cm³_per_s": 1.1e-14, "cross_section_cm²": {"150 K": 9e-23, "450 K": 3.4e-21}, "its_activation_energy_near_300_K_eV": 0.08}}, "hole_capture": {"reaction": "Pd_Hf(-3) + h⁺ → Pd_Hf(-2)", "centre": "attractive", "energy_released_eV": {"HSE06": 4.41, "DD-r²SCAN": 4.73, "HISS": 4.98, "r²SCAN": 3.65}, "Marcus's_barrier_eV": {"HSE06": 1.81, "DD-r²SCAN": 2.04, "HISS": 2.07, "r²SCAN": 1.38}, "emitted_light_eV": {"HSE06": 3.07, "DD-r²SCAN": 3.34, "HISS": 3.49, "r²SCAN": 2.49}, "its_width_at_0_K_eV": {"HSE06": 0.6, "DD-r²SCAN": 0.61, "HISS": 0.62, "r²SCAN": 0.57}, "absorbed_light_that_frees_the_carrier_eV": {"HSE06": 5.72, "DD-r²SCAN": 6.1, "HISS": 6.45}, "doubts_on_the_cross_section": "In HSE06 the capture releases over three times its relaxation energy, where one vibration gives far too little, and other routes usually take over. An attractive centre often captures much faster through its hydrogen-like states.", "direct_multiphonon_cross_section_at_300_K_cm²": {"HSE06": "under 1e-24", "DD-r²SCAN": "under 1e-24", "HISS": "under 1e-24", "r²SCAN": "under 1e-24"}, "in_HSE06": {"coupling_eV_per_u½Å": 0.0023, "coupling_taken_at": "Pd_Hf(-2)", "Sommerfeld_factor_at_300_K": 45.0}}, "agreement_between_methods": {"the_level_lies": {"in the gap's upper half": "HSE06, DD-r²SCAN, HISS and r²SCAN"}, "the_lower_barrier_on_the_curves_is": {"the electron's": "HSE06, DD-r²SCAN, HISS and r²SCAN"}, "the_electron's_capture_is": {"inverted": "HSE06, DD-r²SCAN and HISS", "not inverted": "r²SCAN"}, "the_hole's_capture_is": {"inverted": "HSE06, DD-r²SCAN, HISS and r²SCAN"}, "range_of_λ_among_the_hybrids_as_percent_of_its_mean": 12}, "atoms_in_HSE06": {"orbital_that_takes_the_carrier": "By Löwdin's projections at x = 0.5 and one k-point, which can make like atoms differ, it has 57% on Pd1 (mostly d), 8% on O4 (mostly p), 8% on O3 (mostly p), 7% on O1 (mostly p) and 6% on O2 (mostly p), and 1% on the half of the atoms that is furthest from the defect.", "bonds_and_near_distances_that_change_most_Å_from_-2_to_-3": ["O4–Pd1 2.036 → 2.256", "O3–Pd1 2.010 → 2.143", "O1–Pd1 1.957 → 2.083", "O2–Pd1 2.004 → 2.111", "Hf2–O4 2.222 → 2.117", "Hf1–O3 2.101 → 2.027"], "columns": "atom | place at x = 0, in Å from the defect's middle | move to x = 1, in Å | moments at x = 0 and 1, in μB | Bader charges likewise", "nearest_atoms": ["Pd1 | 0.00 0.00 0.00 | -0.04 0.03 0.06 | 0.00 0.76 | 0.98 0.62", "O1 | 0.87 -1.75 0.08 | -0.02 -0.10 0.01 | 0.00 0.04 | -1.23 -1.28", "O2 | -1.00 1.57 -0.73 | -0.07 0.06 -0.10 | 0.00 0.04 | -1.30 -1.34", "O3 | 1.51 0.96 0.91 | 0.08 0.09 0.10 | 0.00 0.05 | -1.25 -1.29", "O4 | -1.44 -1.08 -0.94 | -0.14 -0.12 -0.09 | 0.00 0.07 | -1.30 -1.36", "Hf1 | 2.05 0.35 2.85 | 0.01 0.02 0.01 | 0.00 0.01 | 2.75 2.75", "Hf2 | -2.46 -2.58 0.35 | 0.00 0.01 -0.02 | 0.00 0.01 | 2.77 2.77"]}, "curves_in_HSE06": {"columns": "x | Q in u½Å | the cell's energy in eV above its own minimum, of Pd_Hf(-2) | of Pd_Hf(-3). Brackets mark a point that the curve leaves out, as one charge's electrons are changing their state there or before it, and a dash one that wasn't obtained.", "points": ["-1.31 | -2.80 | 2.629 | –", "-1.00 | -2.12 | 1.424 | –", "-0.68 | -1.44 | 0.621 | (2.405)", "-0.35 | -0.75 | 0.157 | 1.863", "0.00 | 0.00 | 0.000 | 1.022", "0.25 | 0.53 | 0.073 | 0.567", "0.50 | 1.07 | 0.282 | 0.248", "0.75 | 1.60 | 0.612 | 0.061", "1.38 | 2.94 | 1.898 | 0.132", "1.81 | 3.86 | 3.099 | 0.587", "2.27 | 4.83 | 4.586 | 1.385", "2.76 | 5.89 | 6.388 | 2.582"]}, "host_crystal": {"primitive_cell_Å": ["5.1136 0.0000 -0.0068", "0.0000 5.1816 0.0000", "-0.8647 0.0000 5.2237"], "supercell_matrix": [[-1, 2, -1], [1, 2, 1], [2, -1, -1]], "nearest_image_Å": 12.4, "means_over_directions_in_r²SCAN": {"optical_permittivity": 4.55, "static_permittivity": 17.6, "mean_longitudinal_optical_phonon_meV": 83}, "masses_of_one_band_and_valley_in_HSE06": {"electron": {"density_of_states": 1.6, "harmonic_mean": 1.3}, "hole": {"density_of_states": 3.1, "harmonic_mean": 2.7}}}, "run_times": ["HSE06 relaxation and search for lower electronic states in our DFT code, 3 runs (144 atoms): 30 to 32 s each on one H100.", "HSE06 in our DFT code: both charges' relaxations, the points of both curves, and the searches for lower electronic states (144 atoms): 225 s on one H100.", "HSE06 relaxation of the perfect supercell, and band edges in the primitive cell, in our DFT code (144 atoms): 19 s on one H200.", "HSE06 electron–phonon couplings with the band edges in our DFT code (144 atoms): 171 s on one H100.", "DD-r²SCAN in our DFT code: both charges' relaxations, the points of both curves, and the searches for lower electronic states (144 atoms): 382 s on one H100.", "DD-r²SCAN relaxation of the perfect supercell, and band edges in the primitive cell, in our DFT code (144 atoms): 17 s on one H200.", "HISS in our DFT code: both charges' relaxations, the points of both curves, and the searches for lower electronic states (144 atoms): 319 s on one H100.", "HISS relaxation of the perfect supercell, and band edges in the primitive cell, in our DFT code (144 atoms): 49 s on one H200.", "r²SCAN in our DFT code: both charges' relaxations, the points of both curves, and the searches for lower electronic states (144 atoms): 1,166 s on 32 vCPUs (Intel Xeon).", "r²SCAN relaxation of the perfect supercell, and band edges in the primitive cell, in our DFT code (144 atoms): 20 s on 32 vCPUs (AMD EPYC)."]}